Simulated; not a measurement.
{"formula": "Fe2O3", "space_group": "Ia-3", "property": "band gap and magnetic moments under pressure", "method": {"name": "r²SCAN+U (U = 2.5 eV on Fe), from cells of slightly less and more volume with the shape and atoms relaxed, at 0 K", "program": "dft", "known_error": "In our tests of r²SCAN on nine mostly stiff crystals without moments, the gap's dE/d ln V was on average 1.0 eV from the measured one and its dE/dP 7 meV per GPa, though a soft crystal's error per GPa can be many times that, and those tests say nothing of a magnet's slopes."}, "notes": ["The remaining notes are on the crystal's structure and ground state.", "A real form can lie above another if it is made at high pressure or temperature. DFT can also misrank two forms, as r²SCAN puts rutile above anatase, and hcp Co above bcc.", "In our tests on oxides, the gap in r²SCAN with a U missed measured ones by 0.5 eV on average, and was about as often too wide as too narrow.", "r²SCAN+U can choose the wrong magnetic order, or give one to a crystal that really has none."], "caution": "Some of these results are doubtful; see the notes after them.", "values": {"gap_slope_with_pressure_meV_per_GPa": -2.3, "gap_slope_with_log_volume_eV": 0.47, "least_direct_gap_slope_with_log_volume_eV": 0.35, "log_moment_slope_with_log_volume": 0.12, "hydrostatic_bulk_modulus_GPa": 202}, "measured": ["Measured on Fe2O3 (R-3c): bulk modulus 227 GPa.", "Measured on Fe2O3 (haematite, R-3c): bulk modulus 228 GPa (298 K, K' fixed at 4.0).", "Measured on Fe2O3 (hematite (corundum), R-3c): bulk modulus 225 GPa (298 K, isothermal, K' fixed at 4)."], "structure": {"cell": {"a": 9.422}, "sites": [["Fe", "8a", 0, 0, 0], ["Fe", "24d", 0.284, 0, 0.25], ["O", "48e", 0.0944, 0.1424, 0.6314]], "relaxed_in": "r²SCAN+U (U = 2.5 eV on Fe)", "starting_structure": "a calculated one from the Materials Project"}, "ground_state": {"method": "r²SCAN+U", "program": "dft", "energy_above_hull_meV_per_atom": 39, "band_gap_eV": 2.12, "magnetic_order": "antiferromagnetic"}, "notes_on_the_results": {"notes": ["With 2% less and more volume (steps of 0.02 in ln V), and the shape and atoms relaxed, in the same magnetic order, the pressure changes by +4.21 and −3.86 GPa, which is a bulk modulus of 202 GPa.", "The r²SCAN+U gap changes by −13 meV when squeezed and by +6 meV when stretched, so dE/d ln V is 0.47 eV and dE/dP is −2.3 meV per GPa. The two sides differ, so that slope is rough.", "The least direct gap changes by −9 meV when squeezed and by +5 meV when stretched, so its dE/d ln V is 0.35 eV and its dE/dP is −1.7 meV per GPa. The two sides differ, so that slope is rough.", "The integral of the spin density's size, which is 1.77 μB per atom, changes by −0.24% when squeezed and by +0.23% when stretched, so d ln m/d ln V is 0.12.", "A slope of under 1 eV in the volume is within the method's error, so even its sign is unsure.", "The remaining notes are on the crystal's structure and ground state.", "The crystal lies 39 meV per atom above another structure of this formula, a measured one (COD 2101167) in space group R-3c.", "In its magnetic order, a distortion strains the crystal by up to 0.6% and shifts atoms by up to 0.04 Å, which is averaged out in the structure that is given."]}, "run_times": {"this_property": ["r²SCAN+U relaxation in a fixed cell, 6 runs (80 atoms, 54 k-points, spin-polarised): from 2.3 min (2 steps) to 5.1 min (6 steps) on 16 vCPUs (AMD EPYC), summing to 22 min.", "r²SCAN+U single point with band energies, 3 runs (80 atoms, 54 k-points, spin-polarised): from 4.4 min (bands at 52 k-points) to 5.6 min (bands at 68 k-points) on 16 vCPUs (AMD EPYC), summing to 15 min.", "Together these used 9.9 vCPU-hours."]}}